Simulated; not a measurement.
{"formula": "VCrB", "space_group": "Pnma", "property": "orbital make-up of the electronic states", "method": {"name": "r²SCAN, with Löwdin's projections of the states", "program": "our DFT code", "known_error": "In our tests on 61 crystals, our DFT code and VASP agreed within 0.05 eV on a centre and 1 point on a share nine times in ten, but another choice of orbitals often changes a share by 10 to 60% of itself, and typically moves a centre by 0.1 eV, or by 0.3 for an early metal's d and 0.7 for a metal's p."}, "notes": ["Our DFT code projects the states on free atoms' orbitals, made orthogonal by Löwdin's method, and our own script averages over energy, so counts and shares are approximate.", "A shell's centre is the mean energy of the middle 80% of its filled states, over all its element's atoms, and its marks are the means around their 10% and 90% points. Its count includes its share of the bonds, so a formally empty shell has one too.", "Energies are from the Fermi level, and states are counted down to −17 eV. A shell may have gaps between its marks, so its centre is a mean and needn't be a level. Weight in a distant band can pull a mark far out, and the centre too.", "Densities of states are of both spins, and are converged to about 5%, except beside narrow peaks and in dips. Those at the Fermi level are averaged over about 0.1 eV, so beside a steep edge they take in its tail.", "The rest of the states lies in shells that aren't named, such as most elements' outer s, or in no orbital, as between the atoms. Most metals' empty p shells aren't projected on, so their neighbours' counts and shares take in part of that weight.", "The remaining notes are on the crystal's structure and ground state.", "r²SCAN puts the magnetic metals Cr, Fe and Co too low in energy beside many of their compounds, so one that has been made can seem unstable, most of all where that element is among its competing phases."], "values": {"filled_shells": {"V 3d": {"electrons_per_atom": 3.8, "centre_eV": -2.35, "lower_mark_eV": -5.3, "upper_mark_eV": -0.7}, "Cr 3d": {"electrons_per_atom": 5.1, "centre_eV": -2.6, "lower_mark_eV": -5.5, "upper_mark_eV": -1.0}, "B 2p": {"electrons_per_atom": 2.7, "centre_eV": -3.62, "lower_mark_eV": -5.7, "upper_mark_eV": -1.6}}, "states_at_the_fermi_level_per_eV_per_atom": 0.42, "mean_states_per_eV_per_atom_in_ranges_from_the_fermi_level": {"−1.5 to 0 eV": 0.55, "−0.3 to 0 eV": 0.39, "0 to 0.3 eV": 0.45, "0 to 1.5 eV": 0.83}, "shares_at_the_fermi_level_percent": {"V 3d": 51, "Cr 3d": 42, "B 2p": 4, "the rest": 2}, "states_at_the_fermi_level_per_eV_per_atom_of_its_element": {"V 3d": 0.65, "Cr 3d": 0.54, "B 2p": 0.051}}, "structure": {"cell": {"a": 5.732, "b": 2.963, "c": 6.965}, "sites": [["V", "4c", 0.0374, 0.25, 0.1697], ["Cr", "4c", 0.1397, 0.25, 0.5593], ["B", "4c", 0.2571, 0.25, 0.8587]], "relaxed_in": "r²SCAN", "starting_structure": "a calculated one from the Open Quantum Materials Database"}, "ground_state": {"method": "r²SCAN", "program": "our DFT code", "energy_above_hull_meV_per_atom": 117, "magnetic_order": "none"}, "notes_on_the_results": {"notes": ["Within 1.5 eV of the Fermi level the density of states, per eV and atom and averaged over about 0.1 eV, is highest (1.68) at the upper end of that range. Within 1.5 eV of the Fermi level it is lowest (0.24) at −0.50 eV.", "The remaining notes are on the crystal's structure and ground state.", "Another structure of this formula, one from Alexandria in space group Cmcm, lies 36 meV per atom below the crystal."]}, "run_times": {"this_property": ["Our DFT code, r²SCAN single point with density of states (12 atoms, 360 k-points, 2,640-point k-mesh for the density of states): 27 s on 16 vCPUs (AMD EPYC)."]}}